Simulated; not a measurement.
{"formula": "Sr4GeI4", "space_group": "C2/m", "property": "electric field gradients and quadrupole couplings", "method": {"name": "r²SCAN+rVV10", "program": "dft", "known_error": "In our tests on 74 crystals, 83 quadrupole couplings of various elements lay typically 10% from the measured ones, and within 25% four times in five, though small ones can be far off."}, "notes": ["The gradients are for atoms at rest. Vzz is the tensor's principal value of largest size. A coupling is the size of eQVzz/h, for the isotope's tabulated quadrupole moment Q (Stone, IAEA, INDC(NDS)-0833, 2021). A site's number counts its element's sites in the structure's order.", "Spin–orbit coupling is left out, which can move the gradients at and beside I. In our tests it moved some heavy elements' by next to nothing, and Bi's in Bi₂Se₃ by over half."], "caution": "Some of these results are doubtful; see the notes after them.", "structure": {"cell": {"a": 15.651, "b": 4.681, "c": 11.345, "beta": 119.62}, "sites": [["Sr", "4i", 0.1813, 0, 0.277], ["Sr", "4i", 0.417, 0, 0.0911], ["Ge", "2a", 0, 0, 0], ["I", "4i", 0.1928, 0, 0.7943], ["I", "4i", 0.3918, 0, 0.5812]], "relaxed_in": "r²SCAN+rVV10", "starting_structure": "a calculated one from the Alexandria database"}, "values": {"sites": {"Sr1": {"Vzz_1e21_V_per_m2": -6.57, "asymmetry": 0.03, "isotope": "87Sr", "quadrupole_coupling_size_MHz": 48.5, "highest_NQR_line_MHz": 8.08}, "Sr2": {"Vzz_1e21_V_per_m2": 5.6, "asymmetry": 0.91, "isotope": "87Sr", "quadrupole_coupling_size_MHz": 41.3, "highest_NQR_line_MHz": 6.39}, "Ge": {"Vzz_1e21_V_per_m2": 1.74, "asymmetry": 0.87, "isotope": "73Ge", "quadrupole_coupling_size_MHz": 8.24, "highest_NQR_line_MHz": 1.28}, "I1": {"Vzz_1e21_V_per_m2": -8.21, "asymmetry": 0.18, "Vzz_axis": "towards a neighbouring Sr", "isotope": "127I", "quadrupole_coupling_size_MHz": 137, "highest_NQR_line_MHz": 40.7}, "I2": {"Vzz_1e21_V_per_m2": 5.19, "asymmetry": 0.3, "Vzz_axis": "towards a neighbouring Sr", "isotope": "127I", "quadrupole_coupling_size_MHz": 86.3, "highest_NQR_line_MHz": 25.5}}}, "ground_state": {"method": "r²SCAN+rVV10", "program": "dft", "energy_above_hull_meV_per_atom": 0, "magnetic_order": "none"}, "notes_on_the_results": {"notes": ["By Löwdin's projections, I1's p orbital along the axis of Vzz holds 1.81 electrons, and the two across it 1.76 each on average; I2's p orbital along the axis of Vzz holds 1.75 electrons, and the two across it 1.79 each on average. These counts move charge from anions to cations, so they compare only between sites with like neighbours, and to about 0.03 electron. In our tests an imbalance of under 0.2 electron followed the gradient poorly.", "Where the asymmetry is near 1, Vzz's sign and axis say little.", "The remaining notes are on the crystal's structure and ground state.", "At its size, the gap in r²SCAN+rVV10 is typically 20 to 40% too narrow, by our tests, and can be under half the real one."]}, "run_times": {"this_property": ["r²SCAN+rVV10 single point with electric field gradients (9 atoms, 108 k-points): 56 s on 4 vCPUs (Intel Xeon).", "r²SCAN+rVV10 single point (9 atoms, 108 k-points): 76 s on 4 vCPUs (Intel Xeon).", "Together these used 8.8 vCPU-minutes."]}}